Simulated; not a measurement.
{"material": "amorphous SiO₂/largely crystalline HfO₂ with an oxide layer of 50% Eu and 50% Lu, at 10.9×10¹⁴ cations/cm²", "family": "thinner and thicker dipole layers between amorphous silica and largely crystalline hafnia", "design": {"dopant": "Eu", "codopant": "Lu", "share": 50, "cations": 12}, "added_cations_1e14_per_cm2": {"Eu": 5.44, "Lu": 5.44}, "method": "Learned potentials made this structure. NEP89 quenched the two films, and PET-MAD relaxed them, and then, with every mass set to 25 u, melted the middle of the stack at 5000 K, held it at 3200 K for 4.5 ps, cooled it to 1400 K in 9 ps and then to 100 K, and relaxed it. r²SCAN in VASP at 420 eV (PAW, Γ point, dipole correction) then relaxed it for up to 12 steps, towards 0.12 eV/Å. Atoms tagged 0 stayed where the potentials put them, and those tagged 2 moved as one body. A threshold shift is the vacuum step of a blank, which is the same stack with a layer of HfO₂, less this stack's. The learned potential is poor for open 4f shells, so it melted Y in place of Eu, and only the DFT relaxation tells the two apart. There Eu is trivalent, with its 4f electrons held in the core, so their levels are left out of the gap. Our DFT code has no PAW file of Eu, Gd or Yb with 4f in the core, so VASP calculated these cells. The undoped ones are our DFT code's. The blank's layer has as many cations as this one. What HSE06 adds to the blank is taken from a blank with eight. No cell was tested for whether bonds still join the silica to the hafnia.", "check_against_measurements": "At this dose the method failed its check. With La, Al and Y, mean shifts from the blank were 0.37 V off, where predicting no shift gives 0.29, though the three came out in the measured order. From the stack with no layer, which wasn't the check's zero, they were 0.20 V off. The measured values were interpolated or scaled from other doses, and the other elements and quantities are unchecked at this one. No measured shift was compared for Eu. No measured shift was compared for Lu.", "limits": "There is no silicon channel, gate metal or fixed charge, and the layer was put at the interface by hand. The potentials have no explicit long-range electrostatics. PET-MAD's energies favour large dipoles more than r²SCAN's do, so it probably exaggerates differences between layers. The slab's free faces can set its gap. The melt's height is fixed by an assumed volume for each oxide, which the added thickness mostly repeats.", "note": "This is one small glass. Its step scatters from glass to glass by 0.6 to 1.2 V, depending on the layer, so only the mean of many is a prediction. A state's shares are of its weight inside VASP's PAW spheres, and another division would give other shares.", "zero_of_the_shifts": "The blank only adds HfO₂ to HfO₂, which should shift nothing, yet its vacuum step lies 0.41 ± 0.05 V from that of the stack with no layer, for an unknown cause. So the zero of these shifts is unsure by about that much, and those from the blank were mostly more negative than the measured ones.", "threshold_shift_of_all_cells_V": {"mean": -0.545, "standard_error": 0.083, "cells": 128, "mean_from_the_stack_with_no_layer": -0.135}, "r2SCAN": {"vacuum_step_hafnia_less_silica_eV": -1.655, "slab_gap_eV": 3.509, "highest_filled_state_shares": {"O": 0.9, "Si": 0.01, "Hf": 0.02, "Lu": 0.01, "Eu": 0.06}, "lowest_empty_state_shares": {"O": 0.14, "Si": 0.0, "Hf": 0.86, "Lu": 0.0, "Eu": 0.0}, "threshold_shift_V": 0.308, "largest_force_left_eV_per_angstrom": 0.125, "dopants": {"Eu": {"effective_coordination_number": 6.01, "oxygen_bond_angstrom": 2.331, "share_of_its_oxygens_on_Si": 0.35, "share_of_its_oxygens_on_Hf": 0.65}, "Lu": {"effective_coordination_number": 4.7, "oxygen_bond_angstrom": 2.167, "share_of_its_oxygens_on_Si": 0.52, "share_of_its_oxygens_on_Hf": 0.44}}, "Si_O_Si_bridges": 37, "oxygens_on_one_Si": 22, "O_O_bonds": 0}, "HSE06_on_that_structure": {"slab_gap_eV": 4.622}, "structure_from_the_learned_potentials": {"cell_angstrom": [10.5, 10.5, 31.0], "elements": "O Si Si Si O O O Si O O O O O O O Si O O Si Si O O Si O O Si O O Si O Si O Si O Si O O O Si O O O O O Si Si O O O Si O O O O Si O O Si O O O O O Si O Si O Si Si Si O O O O Hf O O O Hf Hf O Hf O Hf Hf O O Hf O O O O Hf O O O O Hf Hf O O O Hf O O Hf O O O O Hf O Hf Hf O O Hf Hf Hf O O O O O O O O O Hf O O Hf Hf Hf Hf O O O O Hf O O O O O O Lu O Lu O O O Eu Lu O O Eu O O O O Eu Eu O Lu Lu Eu Eu O O O O O Lu", "tags": "000101011001010100111011011100010111100000010000100101010111101011000101121212111112222212121112122222221121222112121211212212111121221211222111111111111111111111111111111111", "positions_angstrom": [[7.743, 0.365, 5.811], [9.655, 6.299, 8.43], [7.18, 1.645, 6.686], [8.142, 8.079, 10.647], [1.966, 5.513, 6.013], [2.282, 3.553, 9.818], [10.245, 7.582, 7.645], [3.0, 0.565, 12.319], [6.691, 1.384, 15.424], [6.762, 8.245, 5.617], [7.498, 1.3, 8.264], [6.325, 9.26, 14.598], [8.402, 5.485, 7.78], [2.74, 1.591, 11.094], [0.429, 5.288, 8.352], [7.405, 10.462, 14.847], [3.124, 0.401, 7.038], [3.268, 7.054, 7.776], [2.075, 4.818, 16.684], [1.497, 2.101, 10.097], [6.885, 7.136, 10.922], [9.973, 4.476, 6.06], [5.318, 2.431, 15.559], [5.616, 4.936, 12.046], [5.882, 6.712, 7.604], [1.869, 6.626, 12.473], [8.937, 8.345, 12.05], [7.519, 9.602, 10.203], [1.796, 0.036, 7.908], [5.55, 1.588, 6.487], [4.544, 6.226, 8.362], [0.52, 9.757, 10.916], [3.195, 3.532, 8.454], [9.114, 7.086, 9.758], [9.745, 7.589, 13.308], [0.203, 8.789, 13.852], [0.264, 6.403, 12.767], [1.057, 1.199, 8.802], [6.973, 10.341, 8.813], [4.412, 6.795, 5.478], [4.245, 4.676, 7.98], [9.366, 8.758, 5.626], [4.045, 2.17, 8.563], [4.96, 3.457, 14.343], [7.913, 9.271, 6.206], [8.308, 4.665, 6.382], [7.144, 5.593, 5.579], [2.264, 9.379, 8.953], [2.992, 9.563, 11.641], [2.872, 6.86, 6.198], [5.365, 10.351, 8.455], [4.65, 6.354, 9.944], [7.734, 9.245, 7.855], [4.344, 0.535, 13.134], [6.051, 6.814, 5.992], [8.775, 7.03, 14.431], [7.751, 3.126, 6.356], [10.46, 3.049, 15.63], [1.505, 3.344, 16.181], [0.664, 9.527, 16.469], [1.73, 0.964, 13.344], [1.903, 3.441, 7.442], [2.57, 7.392, 13.73], [0.908, 4.65, 6.919], [1.932, 7.393, 11.002], [5.535, 6.366, 11.312], [0.64, 10.018, 6.937], [0.274, 8.526, 6.445], [4.538, 0.976, 7.605], [1.865, 8.985, 10.546], [1.712, 7.989, 5.808], [8.176, 9.721, 16.133], [0.864, 4.187, 21.83], [2.156, 5.843, 23.701], [10.161, 2.39, 21.414], [10.129, 2.348, 23.495], [9.199, 7.731, 17.923], [2.157, 9.344, 23.704], [7.3, 4.234, 20.182], [4.514, 5.303, 13.73], [8.368, 0.652, 18.429], [9.992, 5.711, 21.335], [0.391, 5.598, 19.509], [3.622, 9.342, 25.101], [6.287, 0.599, 24.0], [7.402, 2.351, 23.702], [4.874, 5.849, 23.517], [6.287, 7.597, 24.0], [2.941, 6.117, 20.487], [4.917, 0.596, 25.474], [6.069, 4.149, 21.875], [7.733, 4.099, 25.518], [7.278, 0.44, 20.108], [3.566, 4.014, 21.666], [8.204, 9.056, 20.467], [7.399, 9.349, 23.705], [9.366, 4.072, 16.278], [3.622, 2.342, 25.102], [8.879, 2.348, 25.082], [10.172, 7.598, 25.449], [7.731, 0.6, 25.517], [10.128, 5.847, 23.494], [3.621, 5.843, 25.099], [4.874, 9.348, 23.518], [8.323, 6.093, 20.283], [9.949, 9.506, 21.315], [2.474, 7.592, 25.518], [0.782, 5.845, 16.715], [2.474, 4.093, 25.517], [4.918, 7.594, 25.475], [1.043, 0.593, 23.982], [2.638, 0.319, 17.92], [2.251, 4.089, 20.038], [1.042, 4.093, 23.98], [3.618, 0.673, 21.592], [2.474, 0.592, 25.522], [9.625, 9.655, 17.592], [8.879, 5.846, 25.082], [4.739, 2.345, 21.331], [8.848, 0.882, 21.285], [10.173, 4.094, 25.45], [5.719, 7.728, 17.495], [10.17, 0.597, 25.45], [4.918, 4.096, 25.476], [2.673, 7.628, 17.657], [4.875, 2.349, 23.519], [6.106, 0.535, 21.862], [5.745, 9.655, 19.579], [4.69, 9.468, 21.359], [0.358, 7.608, 21.626], [2.157, 2.341, 23.704], [9.424, 5.518, 17.79], [1.042, 7.594, 23.98], [8.878, 9.347, 25.082], [4.662, 5.748, 21.398], [7.401, 5.848, 23.703], [8.626, 3.817, 18.731], [4.788, 7.169, 12.494], [7.732, 7.597, 25.516], [6.287, 4.098, 24.0], [10.128, 9.347, 23.495], [6.418, 2.349, 19.937], [0.783, 0.58, 21.85], [0.341, 9.552, 19.503], [5.618, 7.589, 21.694], [5.958, 3.383, 16.77], [2.151, 0.715, 15.968], [3.183, 8.995, 20.131], [7.25, 7.537, 15.752], [3.22, 5.376, 15.684], [2.564, 5.119, 12.596], [10.07, 1.605, 16.26], [4.098, 9.23, 17.721], [1.698, 7.558, 19.484], [4.077, 1.549, 15.966], [0.01, 3.12, 14.04], [7.032, 7.553, 19.247], [5.623, 6.27, 15.086], [7.514, 5.915, 17.38], [8.817, 3.916, 21.507], [0.313, 2.364, 11.15], [2.148, 0.678, 19.91], [8.025, 2.417, 17.12], [8.38, 0.338, 13.659], [1.48, 3.203, 12.673], [10.214, 0.027, 12.71], [5.112, 5.496, 17.158], [4.363, 8.925, 13.698], [3.499, 2.502, 19.749], [0.837, 2.548, 19.827], [5.727, 5.528, 19.617], [3.249, 9.324, 15.575], [2.83, 4.647, 18.114], [1.68, 7.82, 15.696]]}, "structure_after_r2SCAN": {"cell_angstrom": [10.5, 10.5, 31.0], "elements": "O Si Si Si O O O Si O O O O O O O Si O O Si Si O O Si O O Si O O Si O Si O Si O Si O O O Si O O O O O Si Si O O O Si O O O O Si O O Si O O O O O Si O Si O Si Si Si O O O O Hf O O O Hf Hf O Hf O Hf Hf O O Hf O O O O Hf O O O O Hf Hf O O O Hf O O Hf O O O O Hf O Hf Hf O O Hf Hf Hf O O O O O O O O O Hf O O Hf Hf Hf Hf O O O O Hf O O O O O O Lu O Lu O O O Eu Lu O O Eu O O O O Eu Eu O Lu Lu Eu Eu O O O O O Lu", "tags": "000101011001010100111011011100010111100000010000100101010111101011000101121212111112222212121112122222221121222112121211212212111121221211222111111111111111111111111111111111", "positions_angstrom": [[7.743, 0.365, 5.811], [9.655, 6.299, 8.43], [7.18, 1.645, 6.686], [8.102, 8.08, 10.624], [1.966, 5.513, 6.013], [2.252, 3.623, 9.788], [10.245, 7.582, 7.645], [2.868, 0.707, 12.292], [6.544, 1.633, 15.231], [6.762, 8.245, 5.617], [7.498, 1.3, 8.264], [6.257, 9.48, 14.423], [8.402, 5.485, 7.78], [2.629, 1.684, 11.048], [0.429, 5.288, 8.352], [7.291, 10.714, 14.708], [3.124, 0.401, 7.038], [3.268, 7.054, 7.776], [1.918, 5.105, 16.551], [1.418, 2.19, 10.036], [6.862, 7.124, 10.928], [9.973, 4.476, 6.06], [5.115, 2.578, 15.443], [5.538, 4.998, 12.095], [5.882, 6.712, 7.604], [1.75, 6.721, 12.439], [8.845, 8.409, 12.038], [7.479, 9.601, 10.2], [1.796, 0.036, 7.908], [5.55, 1.588, 6.487], [4.544, 6.226, 8.362], [0.402, 9.805, 10.829], [3.195, 3.532, 8.454], [9.101, 7.094, 9.756], [9.649, 7.684, 13.294], [0.12, 8.911, 13.766], [0.15, 6.495, 12.744], [1.057, 1.199, 8.802], [6.973, 10.341, 8.813], [4.412, 6.795, 5.478], [4.245, 4.676, 7.98], [9.366, 8.758, 5.626], [4.045, 2.17, 8.563], [4.612, 3.567, 14.254], [7.913, 9.271, 6.206], [8.308, 4.665, 6.382], [7.144, 5.593, 5.579], [2.264, 9.379, 8.953], [2.835, 9.684, 11.653], [2.872, 6.86, 6.198], [5.365, 10.351, 8.455], [4.635, 6.357, 9.93], [7.734, 9.245, 7.855], [4.228, 0.73, 13.068], [6.051, 6.814, 5.992], [8.705, 7.194, 14.47], [7.751, 3.126, 6.356], [10.311, 3.344, 15.524], [1.353, 3.62, 16.092], [0.47, 9.841, 16.276], [1.57, 1.125, 13.286], [1.903, 3.441, 7.442], [2.449, 7.471, 13.701], [0.908, 4.65, 6.919], [1.84, 7.469, 10.974], [5.487, 6.394, 11.301], [0.64, 10.018, 6.937], [0.274, 8.526, 6.445], [4.538, 0.976, 7.605], [1.773, 9.05, 10.519], [1.712, 7.989, 5.808], [8.009, 9.992, 16.027], [0.705, 4.603, 21.689], [1.95, 6.257, 23.536], [9.994, 2.806, 21.267], [9.924, 2.761, 23.33], [9.055, 8.069, 17.79], [1.951, 9.757, 23.539], [7.169, 4.635, 20.076], [4.344, 5.465, 13.679], [8.19, 0.951, 18.295], [9.847, 6.126, 21.182], [0.245, 6.016, 19.365], [3.417, 9.756, 24.936], [6.081, 1.013, 23.835], [7.197, 2.764, 23.537], [4.669, 6.262, 23.352], [6.081, 8.011, 23.835], [2.794, 6.522, 20.324], [4.712, 1.01, 25.309], [5.901, 4.557, 21.733], [7.527, 4.513, 25.353], [7.118, 0.838, 19.979], [3.41, 4.42, 21.514], [8.016, 9.474, 20.418], [7.194, 9.762, 23.54], [9.244, 4.394, 16.167], [3.417, 2.755, 24.937], [8.674, 2.761, 24.917], [9.966, 8.011, 25.284], [7.526, 1.014, 25.352], [9.922, 6.26, 23.33], [3.416, 6.256, 24.934], [4.669, 9.761, 23.353], [8.17, 6.481, 20.182], [9.786, 9.911, 21.166], [2.269, 8.005, 25.353], [0.653, 6.161, 16.554], [2.269, 4.506, 25.352], [4.712, 8.007, 25.31], [0.837, 1.006, 23.818], [2.32, 0.633, 17.715], [2.088, 4.503, 19.917], [0.837, 4.506, 23.815], [3.489, 1.09, 21.425], [2.268, 1.006, 25.358], [9.471, 9.988, 17.436], [8.674, 6.26, 24.917], [4.587, 2.755, 21.164], [8.713, 1.311, 21.079], [9.967, 4.508, 25.285], [5.583, 8.086, 17.29], [9.964, 1.011, 25.285], [4.712, 4.51, 25.311], [2.541, 8.018, 17.518], [4.67, 2.763, 23.354], [5.951, 0.947, 21.718], [5.568, 10.085, 19.431], [4.524, 9.876, 21.2], [0.205, 8.016, 21.505], [1.952, 2.755, 23.539], [9.288, 5.881, 17.638], [0.836, 8.007, 23.815], [8.673, 9.76, 24.917], [4.498, 6.147, 21.246], [7.196, 6.261, 23.538], [8.493, 4.22, 18.632], [4.642, 7.239, 12.379], [7.527, 8.011, 25.352], [6.081, 4.512, 23.836], [9.922, 9.761, 23.33], [6.289, 2.756, 19.793], [0.599, 0.996, 21.709], [0.148, 9.89, 19.355], [5.442, 7.994, 21.544], [5.717, 3.603, 16.614], [1.922, 0.981, 15.761], [3.009, 9.381, 20.028], [7.092, 7.791, 15.629], [3.098, 5.577, 15.56], [2.441, 5.218, 12.527], [9.919, 1.896, 16.138], [3.997, 9.708, 17.457], [1.584, 7.969, 19.324], [3.992, 1.568, 15.946], [-0.106, 3.41, 13.938], [6.869, 7.962, 19.122], [5.48, 6.515, 14.952], [7.372, 6.223, 17.236], [8.672, 4.327, 21.382], [0.205, 2.491, 11.042], [1.966, 1.083, 19.738], [7.828, 2.774, 17.019], [8.326, 0.54, 13.55], [1.327, 3.359, 12.566], [10.097, 0.1, 12.59], [4.924, 5.802, 17.086], [4.268, 9.055, 13.585], [3.357, 2.93, 19.594], [0.663, 3.0, 19.687], [5.582, 5.908, 19.501], [3.003, 9.606, 15.368], [2.642, 5.004, 18.0], [1.498, 8.126, 15.584]]}, "run_times": ["melt and quench of 2 cells with the learned potential PET-MAD, 64 runs (174 atoms): 2,977 to 5,186 s each on 4 vCPUs (AMD EPYC, Intel Xeon).", "r²SCAN relaxation in VASP, 128 runs (174 atoms): 2,202 to 7,858 s each on 16 vCPUs (AMD EPYC, Intel Xeon).", "HSE06 single point in VASP, 4 runs (174 atoms): 1,638 to 2,605 s each on 16 vCPUs (AMD EPYC, Intel Xeon)."]}